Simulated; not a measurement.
{"material": "Mo on GaN(0001)", "family": "contacts to nitride semiconductors", "design": {"semiconductor": "GaN", "face": "(0001)", "contact": "Mo"}, "name": "Mo on GaN(0001)", "semiconductor": "GaN", "semiconductor_face": "(0001)", "contact": "Mo", "contact_structure": "bcc", "contact_space_group": "Im-3m", "spin": "none, so any magnetic order is left out", "terminating_element": null, "segregated_element": null, "method": "Periodic cells of alternating semiconductor and contact, each with two interfaces and its own orientation of the contact, which takes the strain. The learned potential PET-MAD chose each cell's endings and arrangement. Our DFT code then relaxed all but the semiconductor's middle in r²SCAN (PAW, 480 eV). A barrier joins r²SCAN's Fermi level to the bulk's HSE06 band edges through the electrostatic potential in that middle, with spin–orbit coupling in the valence edge. It is the named face's, and the interface energy is the mean of that face's and the opposite one's. The interface energy is against the bulk semiconductor and the strained contact, whose strain energy is the learned potential's, at the chemical potentials given, and against the pure element for any added atoms. A relaxation has settled once its forces are under 0.12 eV/Å and the next step promises under 0.03 eV, or once they are under 0.35 eV/Å and two steps have gained under 0.03 eV.", "check_against_measurements": {"summary": "This method failed its comparison with measurements on such contacts. Against published electron barriers of 13 contacts on GaN and AlN, it was 1.16 eV off (root mean square), though studies of n-type and p-type layers differ by more than that among themselves. Within one study, the difference between two contacts was 1.00 eV off, which is worse than the 0.42 eV of predicting none. AlGaN₂, BN, most compounds and interface energies are unchecked. That comparison came before the search was made to favour stoichiometric faces, and a rerun of most of its cases was still worse than predicting none. The calculated gaps of GaN and AlN are 3.15 and 5.61 eV, against a measured 3.43 (Liu et al., MRS Proceedings) and 6.02 (Physical Review B 82, 075208, 2010). So these values are this method's, and aren't known to be a real contact's.", "properties": {}}, "notes": ["with one cell, the barrier is that of the arrangement found, and another search could give a different one", "on this polar face the barrier is rough, as the potential's slope in the semiconductor's middle is followed in a straight line to the face", "every interface is clean and at 0 K; the search lets the outer 3 to 4 Å of each crystal mix, which for a reactive metal can take up most or all of the contact, as that may be only 11 Å thick", "the search is short and can miss the lowest arrangement, and the barriers have no image lowering or band bending", "the k-mesh is shifted to leave out the zone's centre, so states at a band's very edge aren't sampled; a negative barrier means that the Fermi level lies in the band, and its size is rough", "VASP supplied the band edges' small steps from the k-mesh to the true extrema, and the spin–orbit shift", "the search could add or remove outer atoms, so the element that meets the contact needn't be the one that usually ends this face"], "electron_barrier_eV": 0.4, "hole_barrier_eV": 2.75, "hse06_band_gap_eV": 3.15, "interface_energy_J_per_m2": 1.56, "values_are": "means over the cells", "cells_without_a_result": 0, "barrier_standard_error_eV": 0.27, "barrier_standard_error_is": "from the 0.27 eV by which such a contact's cells usually scatter", "chemical_potentials_against_the_elements_eV": {"Ga": -0.65, "N": -0.65, "Mo": 0.0}, "cells": [{"contact_face": "(110)", "contact_strains_percent": [3.3, 1.2], "area_angstrom2": 44.0, "formula": "Ga45Mo35N47", "electron_barrier_eV": 0.4, "hole_barrier_eV": 2.75, "interface_energy_J_per_m2": 1.56, "rough_electron_barrier_at_the_opposite_face_eV": 1.65, "k_mesh": [6, 4, 1], "largest_force_eV_per_angstrom": 0.091, "relaxation_settled": true, "thickest_mixed_layer_angstrom": 0.3, "contact_atoms": 35, "contact_atoms_over_3.6_angstrom_from_the_semiconductors": 13, "structure_from_the_learned_potential": {"lattice_angstrom": [[0.0, 5.523, 0.0], [-7.971, -2.761, 0.0], [-0.727, 0.691, 36.932]], "species": ["Mo", "Mo", "Mo", "Mo", "Mo", "Mo", "Mo", "N", "Mo", "Mo", "Mo", "Mo", "Ga", "Ga", "Ga", "Ga", "Ga", "N", "N", "N", "N", "N", "Ga", "Ga", "Ga", "Ga", "Ga", "N", "N", "N", "N", "N", "Ga", "Ga", "Ga", "Ga", "Ga", "N", "N", "N", "N", "N", "Ga", "Ga", "Ga", "Ga", "Ga", "N", "N", "N", "N", "N", "Ga", "Ga", "Ga", "Ga", "Ga", "N", "N", "N", "N", "N", "Ga", "Ga", "Ga", "Ga", "Ga", "N", "N", "N", "N", "N", "Ga", "Ga", "Ga", "Ga", "Ga", "N", "N", "N", "N", "N", "Ga", "Ga", "Ga", "Ga", "Ga", "N", "N", "N", "N", "Ga", "N", "Ga", "Ga", "Ga", "Ga", "N", "N", "N", "N", "Mo", "Mo", "Mo", "Mo", "Mo", "Mo", "N", "N", "Mo", "Mo", "Mo", "Mo", "Mo", "Mo", "Mo", "Mo", "Mo", "Mo", "Mo", "Mo", "Mo", "Mo", "Mo", "Mo", "Mo", "Mo"], "cartesian_positions_angstrom": [[-5.912, 2.776, -14.274], [-3.258, 0.947, -14.268], [-3.268, 3.723, -14.255], [-0.603, 1.892, -14.237], [-5.923, -0.001, -14.202], [-0.621, 4.668, -14.221], [-7.164, -1.763, -12.143], [-5.829, -0.068, -12.133], [-4.708, 1.708, -12.097], [-1.984, 0.208, -12.053], [-1.969, 2.836, -12.035], [-7.489, 1.088, -11.997], [-4.252, -1.191, -11.793], [-0.32, 1.875, -10.039], [-6.191, 2.221, -9.99], [-3.251, 1.62, -9.978], [-1.486, 4.5, -9.943], [-0.041, 1.848, -8.121], [-6.359, 1.894, -8.112], [-3.187, 1.81, -8.077], [-1.567, 4.577, -8.049], [-4.775, -0.928, -8.11], [-6.325, -0.01, -7.549], [-3.241, -0.047, -7.457], [-4.76, 2.825, -7.45], [-7.953, -2.747, -7.436], [-1.606, 2.736, -7.41], [-6.387, 0.008, -5.553], [-3.179, -0.003, -5.502], [-4.777, 2.753, -5.498], [0.005, 0.007, -5.506], [-1.598, 2.759, -5.487], [0.014, 1.852, -4.866], [-4.791, -0.917, -4.882], [-6.37, 1.832, -4.872], [-1.594, 4.608, -4.86], [-3.193, 1.832, -4.858], [0.0, 1.841, -2.917], [-4.783, -0.92, -2.917], [-6.377, 1.841, -2.917], [-1.594, 4.602, -2.917], [-3.188, 1.841, -2.917], [-6.377, 0.0, -2.277], [-3.188, 0.0, -2.277], [-4.783, 2.761, -2.277], [0.0, 0.0, -2.277], [-1.594, 2.761, -2.277], [-6.377, 0.0, -0.32], [-3.188, 0.0, -0.32], [-4.783, 2.761, -0.32], [0.0, 0.0, -0.32], [-1.594, 2.761, -0.32], [0.0, 1.841, 0.32], [-4.783, -0.92, 0.32], [-6.377, 1.841, 0.32], [-1.594, 4.602, 0.32], [-3.188, 1.841, 0.32], [0.0, 1.841, 2.277], [-4.783, -0.92, 2.277], [-6.377, 1.841, 2.277], [-1.594, 4.602, 2.277], [-3.188, 1.841, 2.277], [-6.377, 0.0, 2.917], [-3.188, 0.0, 2.917], [-4.783, 2.761, 2.917], [0.0, 0.0, 2.917], [-1.594, 2.761, 2.917], [-6.381, 0.001, 4.889], [-3.189, -0.002, 4.877], [-4.785, 2.759, 4.877], [-0.001, -0.001, 4.883], [-1.592, 2.762, 4.889], [-0.001, 1.834, 5.506], [-4.781, -0.924, 5.492], [-6.377, 1.846, 5.5], [-1.596, 4.608, 5.5], [-3.192, 1.838, 5.492], [-4.782, -0.926, 7.455], [-3.194, 1.836, 7.455], [-1.602, 4.614, 7.479], [-6.374, 1.853, 7.479], [-7.973, -0.939, 7.504], [-1.615, 2.77, 8.043], [-6.36, 0.01, 8.044], [-0.002, 5.489, 8.105], [-3.211, 0.006, 8.094], [-4.766, 2.768, 8.095], [-1.59, 2.777, 10.016], [-6.389, 0.019, 10.018], [-3.255, -0.002, 10.052], [-4.724, 2.761, 10.055], [-0.004, 1.843, 10.398], [-0.005, 5.479, 10.21], [-3.142, 1.815, 10.712], [-4.836, -0.943, 10.714], [-1.702, 4.584, 10.733], [-6.279, 1.827, 10.735], [-2.501, 1.652, 12.558], [-5.477, -1.074, 12.56], [-2.351, 4.396, 12.568], [-5.63, 1.671, 12.574], [-1.514, 0.298, 13.745], [-6.455, 3.085, 13.76], [-6.469, 0.26, 13.758], [-1.512, 2.999, 13.759], [-4.017, 1.672, 13.86], [-3.958, -1.114, 13.864], [-0.004, 4.424, 13.96], [-7.974, -1.108, 13.976], [-2.68, 0.737, 16.062], [-5.298, -0.195, 16.064], [-5.304, 2.572, 16.076], [-2.674, 3.493, 16.078], [-0.011, 4.423, 16.075], [-0.009, 1.653, 16.088], [-1.343, -0.186, 18.27], [-6.644, -2.04, 18.262], [-3.993, -1.111, 18.321], [-1.336, 2.576, 18.258], [-6.647, 0.723, 18.264], [-3.992, 1.654, 18.322], [-0.024, 4.415, 20.483], [-5.344, 2.548, 20.488], [-2.677, 3.523, 20.508], [-0.017, 1.656, 20.477], [-5.33, -0.205, 20.476], [-2.666, 0.76, 20.48]]}, "structure_relaxed_in_r2scan": {"lattice_angstrom": [[0.0, 5.523, 0.0], [-7.971, -2.761, 0.0], [-0.8, 0.623, 36.845]], "species": ["Mo", "Mo", "Mo", "Mo", "Mo", "Mo", "Mo", "N", "Mo", "Mo", "Mo", "Mo", "Ga", "Ga", "Ga", "Ga", "Ga", "N", "N", "N", "N", "N", "Ga", "Ga", "Ga", "Ga", "Ga", "N", "N", "N", "N", "N", "Ga", "Ga", "Ga", "Ga", "Ga", "N", "N", "N", "N", "N", "Ga", "Ga", "Ga", "Ga", "Ga", "N", "N", "N", "N", "N", "Ga", "Ga", "Ga", "Ga", "Ga", "N", "N", "N", "N", "N", "Ga", "Ga", "Ga", "Ga", "Ga", "N", "N", "N", "N", "N", "Ga", "Ga", "Ga", "Ga", "Ga", "N", "N", "N", "N", "N", "Ga", "Ga", "Ga", "Ga", "Ga", "N", "N", "N", "N", "Ga", "N", "Ga", "Ga", "Ga", "Ga", "N", "N", "N", "N", "Mo", "Mo", "Mo", "Mo", "Mo", "Mo", "N", "N", "Mo", "Mo", "Mo", "Mo", "Mo", "Mo", "Mo", "Mo", "Mo", "Mo", "Mo", "Mo", "Mo", "Mo", "Mo", "Mo", "Mo", "Mo"], "cartesian_positions_angstrom": [[-5.831, 2.845, -14.259], [-3.178, 0.985, -14.251], [-3.186, 3.768, -14.268], [-0.531, 1.945, -14.25], [-5.857, 0.082, -14.202], [-0.521, 4.706, -14.213], [-7.077, -1.659, -12.14], [-5.805, 0.026, -12.112], [-4.673, 1.767, -12.101], [-1.932, 0.251, -12.048], [-1.884, 2.866, -12.021], [-7.454, 1.194, -12.013], [-4.216, -1.133, -11.829], [-0.322, 1.848, -10.047], [-6.082, 2.376, -9.99], [-3.206, 1.655, -9.986], [-1.603, 4.461, -9.931], [-0.049, 1.838, -8.126], [-6.365, 1.89, -8.137], [-3.191, 1.802, -8.064], [-1.592, 4.563, -8.04], [-4.786, -0.952, -8.098], [-6.34, -0.012, -7.58], [-3.251, -0.052, -7.458], [-4.765, 2.799, -7.438], [-7.965, -2.761, -7.456], [-1.612, 2.724, -7.404], [-6.394, 0.004, -5.558], [-3.188, -0.009, -5.493], [-4.783, 2.747, -5.483], [-0.001, -0.0, -5.51], [-1.601, 2.752, -5.475], [0.011, 1.843, -4.876], [-4.8, -0.92, -4.891], [-6.379, 1.825, -4.881], [-1.599, 4.603, -4.869], [-3.197, 1.825, -4.861], [0.0, 1.841, -2.917], [-4.783, -0.92, -2.917], [-6.377, 1.841, -2.917], [-1.594, 4.602, -2.917], [-3.188, 1.841, -2.917], [-6.377, 0.0, -2.277], [-3.188, 0.0, -2.277], [-4.783, 2.761, -2.277], [0.0, 0.0, -2.277], [-1.594, 2.761, -2.277], [-6.377, 0.0, -0.32], [-3.188, 0.0, -0.32], [-4.783, 2.761, -0.32], [0.0, 0.0, -0.32], [-1.594, 2.761, -0.32], [0.0, 1.841, 0.32], [-4.783, -0.92, 0.32], [-6.377, 1.841, 0.32], [-1.594, 4.602, 0.32], [-3.188, 1.841, 0.32], [0.0, 1.841, 2.277], [-4.783, -0.92, 2.277], [-6.377, 1.841, 2.277], [-1.594, 4.602, 2.277], [-3.188, 1.841, 2.277], [-6.377, 0.0, 2.917], [-3.188, 0.0, 2.917], [-4.783, 2.761, 2.917], [0.0, 0.0, 2.917], [-1.594, 2.761, 2.917], [-6.381, 0.009, 4.883], [-3.185, 0.003, 4.875], [-4.786, 2.764, 4.874], [-0.0, 0.004, 4.876], [-1.59, 2.77, 4.883], [-0.0, 1.838, 5.51], [-4.783, -0.916, 5.496], [-6.381, 1.853, 5.513], [-1.591, 4.614, 5.513], [-3.189, 1.845, 5.496], [-4.786, -0.912, 7.446], [-3.186, 1.849, 7.446], [-1.592, 4.624, 7.483], [-6.38, 1.864, 7.483], [-7.972, -0.93, 7.478], [-1.597, 2.773, 8.068], [-6.375, 0.013, 8.067], [-0.001, 5.521, 8.152], [-3.21, 0.015, 8.095], [-4.762, 2.777, 8.097], [-1.584, 2.782, 10.012], [-6.389, 0.024, 10.01], [-3.255, 0.013, 10.039], [-4.718, 2.776, 10.042], [-0.0, 1.896, 10.611], [-0.003, 5.516, 10.212], [-3.135, 1.827, 10.713], [-4.838, -0.93, 10.711], [-1.704, 4.591, 10.719], [-6.275, 1.836, 10.719], [-2.502, 1.625, 12.549], [-5.468, -1.093, 12.548], [-2.344, 4.367, 12.538], [-5.649, 1.648, 12.545], [-1.532, 0.247, 13.756], [-6.445, 3.057, 13.774], [-6.497, 0.247, 13.724], [-1.5, 2.972, 13.738], [-4.024, 1.634, 13.866], [-3.96, -1.134, 13.874], [-0.005, 4.412, 13.98], [-7.982, -1.151, 14.016], [-2.687, 0.728, 16.062], [-5.301, -0.217, 16.064], [-5.303, 2.553, 16.073], [-2.667, 3.48, 16.069], [-0.006, 4.4, 16.067], [0.0, 1.623, 16.074], [-1.328, -0.213, 18.256], [-6.645, -2.048, 18.246], [-3.983, -1.131, 18.268], [-1.33, 2.552, 18.242], [-6.643, 0.71, 18.249], [-3.984, 1.64, 18.284], [-0.002, 4.4, 20.416], [-5.328, 2.534, 20.428], [-2.663, 3.494, 20.448], [-0.006, 1.646, 20.43], [-5.319, -0.224, 20.424], [-2.654, 0.733, 20.417]]}}], "notes_on_the_results": {"known_limit": "This design's search didn't favour stoichiometric faces.", "notes": ["in cell 1 one or more of the contact's atoms have at least four N neighbours, as in their nitride, which the mixed layer's thickness can miss; the barrier is that of this reacted interface", "the chemical potentials given are in the middle of the range that the two crystals allow; the search could add or remove atoms at those, as if from a reservoir, and the interface energy includes what that gained; had the two crystals been their only source, with pure elements left over, the same cells would give about 1.8 J/m², or less if those elements reacted in turn"]}, "run_times": ["structure search with the learned potential PET-MAD (127 atoms): 500 s on 16 vCPUs (AMD EPYC).", "r²SCAN relaxation in our DFT code (127 atoms): 255 s on 16 vCPUs (AMD EPYC).", "r²SCAN single point in our DFT code (127 atoms): 717 s on 16 vCPUs (AMD EPYC)."]}